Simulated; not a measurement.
{"formula": "CaMg(AsO4)F", "space_group": "C2/c", "property": "large polarons", "method": {"name": "r²SCAN, by Fröhlich's model and Feynman's solution of it, from the band masses, the Born charges and the vibrations at Γ", "program": "dft", "known_error": "In our tests on six simple semiconductors and halides, the electrons' coupling lay within 20% of the value that follows from measurements in five (listed by Devreese, arXiv:cond-mat/0004497) and was half of it in CuCl (whose measured phonon we took from memory), and holes, edges of d or f bands and compounds of Pb, Bi or Po weren't tested."}, "notes": ["Spin–orbit coupling is left out. Where an edge is made of the levels of As, other than s levels, it can change that carrier's mass severalfold, and the other values change with the mass.", "Masses are in electron masses, at the polar phonons' energy from each band edge, and α is the Fröhlich coupling. The model leaves out short-range forces, which can trap a carrier whatever its α.", "The remaining notes are on the crystal's structure and ground state.", "The gap in r²SCAN is typically 20 to 30% too narrow, by our tests."], "caution": "Some of these results are doubtful; see the notes after them.", "structure": {"cell": {"a": 6.698, "b": 8.944, "c": 7.066, "beta": 113.42}, "sites": [["Ca", "4e", 0, 0.3322, 0.25], ["Mg", "4a", 0, 0, 0], ["As", "4e", 0, 0.6787, 0.25], ["O", "8f", 0.1133, 0.2152, 0.6203], ["O", "8f", 0.179, 0.438, 0.9231], ["F", "4e", 0, 0.0818, 0.25]], "relaxed_in": "r²SCAN", "starting_structure": "a calculated one from the Materials Project"}, "values": {"electron_frohlich_coupling": 2.96, "electron_polaron_binding_meV": 168, "electron_polaron_mass_m_e": 0.94, "hole_frohlich_coupling": 9.64, "hole_polaron_binding_meV": null, "hole_polaron_mass_m_e": null, "mean_longitudinal_polar_phonon_meV": 54}, "ground_state": {"method": "r²SCAN", "program": "dft", "energy_above_hull_meV_per_atom": 0, "magnetic_order": "none"}, "notes_on_the_results": {"notes": ["ε∞ is 2.81 and ε₀ is 10.3, and 1/ε∞ − 1/ε₀, as a mean over directions, is 0.255. The longitudinal polar modes that screen most lie between 18 and 110 meV. One mean stands for them only roughly.", "Electrons, at Γ: the conductivity mass is 0.50, and α uses ⟨√m⟩² = 0.49. Summed over the polar modes, α is 2.96, and with a mean phonon of 54 meV the length √(ħ/2mω) is 11.9 Å. The polaron is bound by 168 meV, and its mass is 0.94.", "Holes, at Γ: the conductivity mass is 6.0, and α uses ⟨√m⟩² = 5.2. Summed over the polar modes, α is 9.64, and with a mean phonon of 54 meV the length √(ħ/2mω) is 3.7 Å. The polaron is bound by 688 meV, and its mass is 590. The polaron's binding and mass count as no value, since so strongly coupled a carrier may well trap itself and hop, which a large polaron's model doesn't describe.", "Each band within 0.12 eV of an edge is calculated out to 0.4 Å⁻¹ from it, and interpolated smoothly between the calculated directions. The conductivity mass is from the carriers' mean squared speed in those bands, by Boltzmann's weights. Their kT is set to two fifths of the phonons' energy, so that a parabolic band's current would be carried at that energy.", "For the coupling and the range of masses, a band is taken as a parabola in each direction, which understates α and the polaron's mass where it flattens further out. Where it doesn't reach the phonons' energy, the parabola is fitted where it comes nearest to that, and is rough. In the coupling, a split-off band counts by its Boltzmann factor at 300 K, or is left out if it's over 0.04 eV away and flat in some direction. A polaron's mass is the conductivity mass times the factor that Feynman's whole solution gives for the ellipsoid that best fits its band.", "The remaining notes are on the crystal's structure and ground state.", "The crystal's relaxation began in space group Cc with 16 atoms in the primitive cell, and ended within 0.03 Å of the higher symmetry of space group C2/c."]}, "run_times": {"this_property": ["r²SCAN DFPT Γ-point phonons, permittivity and Born charges with their ground state (16 atoms, 48 k-points, further k-points of its own for the field's response): 34 s on 16 vCPUs (AMD EPYC).", "r²SCAN single point with band energies (16 atoms, 48 k-points, bands at 105 k-points): 15 s on 16 vCPUs (AMD EPYC).", "Together these used 13 vCPU-minutes."]}}